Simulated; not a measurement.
{"formula": "La2IrPd3Sb4", "space_group": "P-4m2", "property": "optical response and colour of a metal", "method": {"name": "r²SCAN", "program": "dft", "known_error": "In our tests on 21 metals, its reflectance near 633 nm missed the measured one by 4 percentage points in the median, but by 19 to 28 in copper, TiN and AuAl₂, and in an earlier test by 38 in VN."}, "notes": ["The spectrum is that of independent particles, without local fields or spin–orbit coupling. The free electrons' damping isn't calculated, but taken as 0.1 eV. The transitions between bands are smeared by 0.1 eV, and their lifetimes, which would smooth peaks and dips, are left out.", "A reflectance is a flat surface's at normal incidence, and the colour is that of its mirror reflection in daylight. They and ε are means over polarisations. The film is free-standing and has that mean ε, and the sunlight is AM1.5G. The sphere is far smaller than the wavelength, and a value for a range is a mean over photon energy.", "r²SCAN misplaces the f levels of La, so the transitions from or to them are unreliable.", "The lowest plasmon is taken as the first energy at which ε₁ rises through zero with an ε₂ under 2, or under 5 if that zero is sharp. The strongest peak of energy loss can lie far higher. Over 8 eV ε₁ often grazes zero, so the plasmon can be many eV wide, and another zero could have counted. Its energy hasn't been tested against measurement."], "values": {"unscreened_plasma_energy_of_free_electrons_eV": 3.53, "least_unscreened_plasma_energy_over_polarisations_eV": 2.76, "polarisation_of_plasmon_and_onset": "across c", "lowest_plasmon_eV": 14.27, "interband_onset_eV": null, "reflectance_percent": {"450 nm": 44, "550 nm": 47, "633 nm": 49, "650 nm": 48}, "permittivity_at_633_nm": {"ε1": 1.3, "ε2": 16}, "interband_ε2": {"0.5 eV": 61, "0.75 eV": 48, "1 eV": 28, "1.25 eV": 20, "1.5 eV": 15, "2 eV": 16, "3 eV": 11, "5 eV": 9.0}, "colour_CIELAB": {"L*": 74, "a*": 0, "b*": 4, "C*": 4}, "sunlight_absorbed_by_an_opaque_piece_percent": 45, "daylight_through_a_10_nm_film_percent": 31, "width_of_hyperbolic_range_eV": 0.0, "absorption_of_a_small_sphere_in_water_um2_per_um3": {"400 to 700 nm": 18, "700 to 1350 nm": 7.4}, "mean_interband_ε2_from_800_to_2500_nm": 33}, "structure": {"cell": {"a": 4.651, "c": 10.513}, "sites": [["La", "2g", 0, 0.5, 0.2379], ["Ir", "1a", 0, 0, 0], ["Pd", "1b", 0.5, 0.5, 0], ["Pd", "2g", 0, 0.5, 0.6276], ["Sb", "1c", 0.5, 0.5, 0.5], ["Sb", "1d", 0, 0, 0.5], ["Sb", "2g", 0, 0.5, 0.875]], "relaxed_in": "r²SCAN", "starting_structure": "a calculated one from the Alexandria database"}, "ground_state": {"method": "r²SCAN", "program": "dft", "energy_above_hull_meV_per_atom": 67, "magnetic_order": "none"}, "notes_on_the_results": {"notes": ["The free electrons' plasma energy is 3.53 eV (3.9 across c and 2.8 along c). The plasmon is given for light polarised across c, where the crystal conducts best. That polarisation's ε₁ first rises through zero at 1.83 eV, but with an ε₂ of 15 that is too damped to count as a plasmon. The lowest zero that is sharp, or has little loss, is the plasmon at 14.27 eV.", "For light polarised across c, the ε₂ of the transitions between bands is already over 1 at 0.3 eV, the lowest energy that is looked at, so no onset is given. A clear window, in which it stays under 1 just above the plasmon, is looked for only where the plasmon lies under 5 eV.", "At 633 nm, depending on the polarisation, it reflects 50% across c and 45% along c, a contrast of 5 points.", "The absorption of a small sphere of it in water has no strong, clear peak between 0.5 and 5 eV, but rises to 48 μm² per μm³ by 5 eV. The sphere's plasmon needs ε₁ near −3.5 and a small ε₂.", "From 1.98 eV to 2.85 eV, ε₁ is negative for one polarisation and positive for another, and that is the widest of several such stretches. But to count as hyperbolic it has to be larger in size than ε₂ in both, and no such range is 0.05 eV wide. Within that stretch it comes nearest at 2.16 eV, where ε is −1.6 + 15i across c and 3.2 + 14i along c."]}, "run_times": {"this_property": ["r²SCAN single point with independent-particle optics (10 atoms, 256 k-points, 128-point k-mesh for the optics, 187 bands, k·p interpolation between the k-points): 2.7 min on 4 vCPUs (AMD EPYC)."]}}